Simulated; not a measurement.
{"formula": "Gd2MgIrO6", "space_group": "P2_1/c", "property": "band gap", "method": {"name": "HSE06, without phonons or spin–orbit coupling", "program": "dft", "known_error": "In our one test on a magnet of a 4d or 5d metal HSE06's gap was about 2 eV wider than the measured one, and in 44 magnetic insulators of 3d metals it missed by 0.7 eV on average."}, "notes": ["The least direct gap is taken within one spin.", "HSE06's band edges were sought on its k-mesh, at points where the ground state's bands lie at or near their edges, and where its own levels pointed to a narrower gap. So a place that symmetry doesn't fix is usually taken from those bands, and is only rough.", "HSE06 with spin–orbit coupling isn't set up here for magnets.", "Spin–orbit coupling, which is left out, may change this gap.", "Coordinates of k are in the reciprocal axes of the conventional cell.", "The remaining notes are on the crystal's structure and ground state.", "The ground state's two gaps alone don't show whether spin–orbit coupling has inverted the bands.", "The magnetic orders were compared without spin–orbit coupling, which is strong on Ir, and can change which is lowest.", "r²SCAN can choose the wrong magnetic order, or give one to a crystal that really has none."], "caution": "Some of these results are doubtful; see the notes after them.", "structure": {"cell": {"a": 5.354, "b": 5.706, "c": 9.354, "beta": 125.04}, "sites": [["Gd", "4e", 0.2704, 0.0707, 0.7475], ["Mg", "2a", 0, 0, 0], ["Ir", "2d", 0.5, 0, 0.5], ["O", "4e", 0.1426, 0.0354, 0.2529], ["O", "4e", 0.2466, 0.6988, 0.0569], ["O", "4e", 0.3719, 0.2024, 0.0562]], "relaxed_in": "r²SCAN", "starting_structure": "a calculated one from the Materials Project"}, "values": {"band_gap_eV": 1.36, "gap_type": "indirect", "valence_top_at": "zone-boundary point k = (0.5, 0.5, −0.5)", "conduction_bottom_at": "near k = (0.5, 0.4, −1)", "least_direct_gap_eV": 1.4, "least_direct_gap_at": "near k = (0.5, 0.4, −1)", "band_gap_with_spin_orbit_eV": null}, "ground_state": {"method": "r²SCAN", "program": "dft", "energy_above_hull_meV_per_atom": 13, "band_gap_eV": 0.09, "band_gap_with_spin_orbit_eV": 0.12, "magnetic_order": "ferrimagnetic", "kind_of_order_is_decided_in_this_method": false}, "notes_on_the_results": {"notes": ["Both edges belong to the majority spin.", "HSE06 can hold up moments and open a false gap in a compound of a 4d or 5d metal that is really a metal, as many ruthenates and molybdates are.", "The remaining notes are on the crystal's structure and ground state.", "The magnetic order is undecided, since the lowest states are too close to rank with confidence.", "The gap depends on the order: in r²SCAN and on the same k-points, another state, with opposed spins and no net moment, has a gap that is 0.19 eV wider."]}, "run_times": {"this_property": ["HSE06 single point with band energies (20 atoms, 36 k-points, bands at 11 k-points, spin-polarised): 91 s on 16 vCPUs (AMD EPYC)."]}}